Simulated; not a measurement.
{"formula": "Ag4Au4In3", "space_group": "Immm", "property": "electric field gradients and quadrupole couplings", "method": {"name": "r²SCAN", "program": "dft", "known_error": "These runs use's own PAW data, which differ from the ground state's."}, "notes": ["The gradients are for atoms at rest. Vzz is the tensor's principal value of largest size. A coupling is the size of eQVzz/h, for the isotope's tabulated quadrupole moment Q (Stone, IAEA, INDC(NDS)-0833, 2021). A site's number counts its element's sites in the structure's order.", "Spin–orbit coupling is left out, which can move the gradients at and beside Au and In. In our tests it moved some heavy elements' by next to nothing, and Bi's in Bi₂Se₃ by over half."], "values": {"sites": {"Ag1": {"Vzz_1e21_V_per_m2": -3.03, "asymmetry": 0.14}, "Ag2": {"Vzz_1e21_V_per_m2": -1.75, "asymmetry": 0.31}, "Au1": {"Vzz_1e21_V_per_m2": -13.3, "asymmetry": 0.01, "Vzz_axis": "along c (towards a neighbouring Ag)", "isotope": "197Au", "quadrupole_coupling_size_MHz": 176, "highest_NQR_line_MHz": 88.1}, "Au2": {"Vzz_1e21_V_per_m2": -12.1, "asymmetry": 0.01, "Vzz_axis": "along c (along its bonds to Au and In)", "isotope": "197Au", "quadrupole_coupling_size_MHz": 160, "highest_NQR_line_MHz": 79.9}, "In1": {"Vzz_1e21_V_per_m2": -6.98, "asymmetry": 0.19, "isotope": "115In", "quadrupole_coupling_size_MHz": 130, "highest_NQR_line_MHz": 21.6}, "In2": {"Vzz_1e21_V_per_m2": -6.67, "asymmetry": 0.17, "isotope": "115In", "quadrupole_coupling_size_MHz": 125, "highest_NQR_line_MHz": 20.7}}}, "structure": {"cell": {"a": 3.485, "b": 3.706, "c": 32.132}, "sites": [["Ag", "4i", 0, 0, 0.0901], ["Ag", "4i", 0, 0, 0.2713], ["Au", "4i", 0, 0, 0.1819], ["Au", "4i", 0, 0, 0.4535], ["In", "2a", 0, 0, 0], ["In", "4i", 0, 0, 0.3622]], "relaxed_in": "r²SCAN", "starting_structure": "a calculated one from the Alexandria database"}, "ground_state": {"method": "r²SCAN", "program": "dft", "energy_above_hull_meV_per_atom": 69, "magnetic_order": "none"}, "notes_on_the_results": {"notes": ["By Löwdin's projections in the DFT code, Au1's d orbitals hold 9.72 electrons, and dxy + dx²−y² − (dxz + dyz)/2 − dz² is −0.01, with z along the axis of Vzz; Au2's d orbitals hold 9.71 electrons, and dxy + dx²−y² − (dxz + dyz)/2 − dz² is +0.01, with z along the axis of Vzz. These counts move charge from anions to cations, so they compare only between sites with like neighbours, and to about 0.03 electron. A positive imbalance makes Vzz more positive, but uneven p orbitals, which aren't counted, often outweigh it.", "The gradient at Au1 and Au2 is less sure than the known error says. Those of linear gold(I) were 11 to 38% too small, and those of square-planar gold(III) up to 1.9 mm/s off, most of all where the measured one is near zero.", "At Ag1, Ag2, In1 and In2, a coarser mesh of k-points may change the gradient by up to a quarter, or by 0.04 × 10²¹ V/m² where it is small.", "The remaining notes are on the crystal's structure and ground state.", "The crystal's relaxation began in space group C2/m with 11 atoms in the primitive cell, and ended within 0.03 Å of the higher symmetry of space group Immm."]}, "run_times": {"this_property": ["r²SCAN single point with electric field gradients (11 atoms, 1,120 k-points): 2.6 min on 4 vCPUs (Intel Xeon).", "r²SCAN single point with electric field gradients on a coarser k-mesh as a check (11 atoms, 484 k-points): 80 s on 4 vCPUs (Intel Xeon).", "r²SCAN single point (11 atoms, 400 k-points): 65 s on 4 vCPUs (Intel Xeon).", "Together these used 20 vCPU-minutes."]}}